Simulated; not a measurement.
{"material": "amorphous Zr₃₆La₂₆Si₂₆Hf₁₂ oxide", "nominal_atomic_percent": {"Hf": 4.18, "La": 9.06, "O": 65.16, "Si": 9.06, "Zr": 12.54}, "how_its_cells_were_made": "The learned potential PET-MAD-S 1.6 cooled 6 melts of about 100 atoms (starting temperature 4100 to 4500 K) at 91 to 98 K/ps, with its pressure corrected to DFT's, to 45% of their starting temperature, and then to 300 K in a few ps. VASP, in r²SCAN+rVV10 without spin, then relaxed each glass's atoms and volume at 0 K. Springs kept the hot anions from pairing. So fast a quench leaves more disorder than a real glass has, and the composition may really crystallise or unmix.", "cell": "Number 2 of 6. One cell's values scatter about the glass's.", "atoms_in_the_cell": {"Hf": 5, "La": 8, "O": 64, "Si": 9, "Zr": 12}, "structure": {"method": "A learned potential's quench, last relaxed in r²SCAN+rVV10 by our DFT code.", "cubic_cell_side_angstrom": 10.882, "positions_angstrom": {"Hf": [[5.7, 1.9, 5.04], [7.92, 8.11, 2.86], [7.8, 9.53, 5.71], [0.11, 8.08, 0.53], [6.34, 7.4, 8.28]], "La": [[0.15, 1.01, 10.04], [9.93, 0.3, 3.06], [10.28, 6.57, 5.67], [3.4, 5.06, 5.16], [5.76, 0.57, 8.41], [3.38, 9.32, 10.5], [4.21, 8.56, 5.92], [6.87, 4.76, 3.51]], "O": [[9.53, 1.27, 1.01], [1.55, 0.37, 2.91], [1.48, 2.32, 8.61], [3.87, 10.54, 1.83], [4.5, 5.14, 3.06], [6.44, 0.16, 5.34], [9.84, 10.16, 5.42], [1.82, 7.36, 9.69], [0.26, 9.65, 10.24], [2.5, 4.49, 9.6], [2.52, 8.98, 7.62], [10.77, 5.36, 3.34], [9.77, 7.47, 9.79], [2.02, 6.26, 7.24], [7.7, 2.43, 4.45], [9.52, 2.33, 6.53], [8.11, 0.1, 7.48], [6.48, 2.21, 10.39], [10.3, 5.22, 7.56], [1.45, 8.84, 4.85], [7.08, 2.46, 7.29], [5.62, 9.92, 10.15], [5.33, 1.43, 3.13], [4.52, 7.36, 9.22], [5.2, 6.15, 6.89], [10.85, 4.2, 9.77], [6.72, 9.28, 1.5], [3.97, 10.17, 4.31], [1.8, 8.59, 1.45], [1.61, 3.4, 2.79], [7.95, 10.17, 3.51], [10.28, 2.76, 4.14], [10.62, 10.74, 8.01], [5.56, 3.92, 5.52], [7.42, 5.57, 8.23], [9.71, 8.68, 1.93], [3.52, 0.52, 9.4], [8.24, 4.62, 10.61], [1.85, 2.19, 0.48], [4.35, 1.27, 6.54], [1.04, 4.51, 5.3], [8.6, 7.79, 4.69], [4.27, 7.3, 1.1], [5.95, 9.12, 7.28], [2.45, 5.46, 1.1], [8.5, 6.13, 2.35], [5.23, 4.7, 10.78], [8.3, 8.2, 7.38], [6.2, 6.9, 2.74], [0.19, 8.14, 7.49], [9.88, 3.8, 1.57], [8.73, 4.66, 5.23], [10.73, 6.04, 0.83], [6.81, 3.35, 1.65], [2.76, 3.38, 6.74], [3.64, 7.47, 3.7], [8.96, 2.05, 9.15], [8.24, 10.03, 10.17], [1.73, 0.89, 6.01], [4.24, 2.52, 0.84], [7.08, 7.73, 10.13], [4.79, 3.16, 8.58], [6.22, 8.72, 4.45], [3.42, 2.37, 4.48]], "Si": [[6.94, 9.23, 10.75], [4.59, 6.72, 2.58], [1.67, 7.64, 8.08], [9.83, 5.36, 1.98], [8.52, 1.68, 7.63], [0.54, 3.92, 3.88], [2.95, 1.93, 6.02], [5.66, 3.24, 0.49], [9.01, 3.08, 5.17]], "Zr": [[1.17, 4.25, 7.98], [2.43, 9.39, 3.17], [8.37, 2.73, 0.26], [3.14, 1.6, 2.43], [3.22, 2.43, 9.67], [0.72, 10.09, 6.38], [9.43, 9.23, 8.72], [1.14, 4.16, 0.65], [3.71, 5.98, 10.48], [6.01, 4.29, 7.5], [5.72, 10.3, 3.2], [9.28, 5.59, 9.32]]}}, "density": {"method": "The volume that VASP's r²SCAN+rVV10 gave after the learned potential's quench.", "known_error": "It was 4% from the measured density (root mean square) in 45 oxide glasses and dense films.", "g_per_cm3": 5.64}, "thermal_conductivity": {"method": "Calculated by the harmonic theory of Allen and Feldman, in r²SCAN+rVV10 without spin, by our plane-wave PAW DFT code. That relaxed the cell's atoms again at its volume, to 0.003 eV/Å, and found its force constants by perturbation theory, at 500 eV and Γ. They were interpolated to 4×4×4 wavevectors, with the long-ranged forces of the Born charges. A mode's diffusivity sums its couplings to the others by the heat flux, and we gave that sum's delta function a Gaussian's standard deviation of 1.2 meV, which is four spacings of the lower half of the modes. The modes have Bose–Einstein statistics, and the structure is frozen at every temperature. Anharmonicity, the long free paths of sound waves, any electrons' heat and a film's interfaces are left out.", "known_error": "It usually reads low, and it failed its check on films. For about 55 bulk oxide glasses at room temperature, it gave a median 0.8 of the measured value, and 0.65 to 1.1 for eight in ten. About a quarter of those were measured as diffusivities, which we multiplied by our own heat capacities. For 19 oxide and nitride films the median was 0.8 too, but that range was 0.5 to 1.6, and it predicted the changes between one laboratory's films no better than assuming none. In–Zn and In–Ga–Zn oxides read 0.45 to 0.75, and no oxide of Hf or Zr could be checked. Other temperatures are nearly unchecked, and the cold values can be much lower still, as Si₃N₄'s was at 100 K.", "cautions": ["Some of these results are doubtful; see the notes after them."], "at_300_k_w_per_m_k": 0.793, "along_x_y_and_z_at_300_k_w_per_m_k": [0.857, 0.73, 0.793], "by_temperature_w_per_m_k": {"100 K": 0.415, "150 K": 0.564, "200 K": 0.668, "250 K": 0.741, "300 K": 0.793, "400 K": 0.858, "500 K": 0.895, "600 K": 0.917}, "notes_on_the_results": {"cautions": ["In this cell, some interpolated modes away from Γ are imaginary, and are left out."]}}, "dielectric_response": {"method": "Perturbation theory in r²SCAN+rVV10 by our DFT code, on a shifted 2×2×2 mesh, with the ions' part from the harmonic modes at Γ. One soft mode can dominate that part in a cell.", "known_error": "These weren't themselves checked against measurements. In 356 oxide cells both constants were a median 2% above those of a method in VASP, whose static constant erred by about 25% against measured oxides. That one was 1.6 to 1.8 times too high for five of nine films with much La or Zr, and only 0.4 to 0.6 of the four highest measured constants, those of Nb₂O₅, SrTa₂O₆, LaLuO₃ and a bismuth borate.", "electronic_dielectric_constant": 3.95, "static_dielectric_constant": 22.1, "mean_born_charges_e": {"Hf": 4.88, "La": 4.27, "O": -2.32, "Si": 3.42, "Zr": 4.91}}, "run_times": ["r²SCAN+rVV10 relaxation, perturbation theory with a field and Allen–Feldman sums in our DFT code (98 atoms): 374 s on 16 vCPUs (AMD EPYC)."]}